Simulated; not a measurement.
{"formula": "C16H8S3", "space_group": "Pmn2_1", "property": "Bader charges", "method": {"name": "r²SCAN+rVV10, with Bader's analysis of the density", "program": "our DFT code", "known_error": "In our tests on over 100 crystals, our DFT code's and VASP's mean charges of an element differed by 0.01 e in the median, and by about 0.3 e at most, in perchlorates, where our DFT code's match a calculation with all the electrons."}, "notes": ["Sites are numbered by element in the order of the structure's list, and are given only where an element's atoms differ by 0.05 e or more.", "A Bader charge is not an oxidation state: in a salt it's usually smaller, and in an alloy it also counts how the atoms share the space.", "Our own script averages the atoms' charges, and gives any maximum of the density on a bond between two like atoms of a non-metal or metalloid to those atoms.", "The remaining notes are on the crystal's structure and ground state.", "In a crystal of molecules, the gap in r²SCAN+rVV10 was typically 35 to 45% narrower than by G₀W₀ in our tests."], "structure": {"cell": {"a": 25.529, "b": 6.027, "c": 3.849}, "sites": [["C", "4b", 0.0283, 0.2242, 0], ["C", "4b", 0.0491, 0.0247, 0.1407], ["C", "4b", 0.0624, 0.3853, 0.8718], ["C", "4b", 0.1021, 0.98, 0.1508], ["C", "4b", 0.1157, 0.3412, 0.8817], ["C", "4b", 0.1363, 0.1394, 0.0157], ["C", "4b", 0.192, 0.1295, 0.9828], ["C", "4b", 0.2125, 0.3139, 0.8327], ["H", "4b", 0.0473, 0.5382, 0.7621], ["H", "4b", 0.1172, 0.8256, 0.2553], ["H", "4b", 0.2155, -0.0103, 0.0662], ["H", "4b", 0.2531, 0.349, 0.7739], ["S", "2a", 0, 0.8444, 0.2809], ["S", "4b", 0.1658, 0.5101, 0.7282]], "relaxed_in": "r²SCAN+rVV10", "starting_structure": "a measured one from the Crystallography Open Database"}, "values": {"mean_charges_e": {"C": -0.08, "H": 0.08, "S": 0.2}, "charges_of_unlike_sites_e": {"C1": 0.02, "C2": -0.2, "C3": 0.01, "C4": 0.01, "C5": -0.21, "C6": 0.02, "C7": 0.01, "C8": -0.28}, "mean_basin_volumes_Å3": {"C": 10.7, "H": 6.4, "S": 24.6}}, "ground_state": {"method": "r²SCAN+rVV10", "program": "our DFT code", "energy_above_hull_meV_per_atom": 166, "magnetic_order": "none"}, "run_times": {"this_property": ["Our DFT code, r²SCAN+rVV10 single point with Bader charges (54 atoms, 60 k-points): 30 s on 16 vCPUs (Intel Xeon)."]}}